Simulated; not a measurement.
{"series": "A film of a polar (Pca2₁) fluorite-type crystal (111), 6 cation planes thick, at the polar bulk's lattice, between Mo-ended MoN(0001) electrodes", "what_changes": "the film", "about": "These values are gathered from the members' own records, and the series may have further members that aren't given here. A pair of members is compared in the methods that have both. The methods disagree on it if two put it in opposite orders, each by more than any stated margin, and it's otherwise too close to tell if one is within that margin. Signs are counted likewise. A percentage is null where the mean size is within the margin. Agreement between methods doesn't show that they're right.", "quantities": [{"quantity": "the electron barrier at the top electrode, with the polarisation pointing towards it, with HSE06's band edges, in eV", "methods_and_checks": ["Each is a shorted, periodic stack at 0 K, relaxed in r²SCAN+rVV10 in VASP from one domain, with interfaces that the learned potential PET-MAD proposed. The other methods are single points on that structure. The electrodes are strained onto the film, by amounts and in cells that can differ between members. An alloy is one ordered arrangement. A stack with an electrode of pure Fe, Co or Ni has collinear spin, and any other has no spin, even if it's magnetic. A barrier is the distance from the Fermi level to the film's band edge, extrapolated to its outermost cations along the straight line of the electrostatic potential at its middle's atoms, whose slope is the field. In a polar (001) fluorite that line is fitted with a tail from each face, which falls to 31% a plane, so its field is the one that the middle would have without the faces' distortions. The values with HSE06's edges are r²SCAN+rVV10's, moved by HSE06's shift of the edge in the film's bulk, so for one bulk their changes are r²SCAN+rVV10's own. These ideal interfaces miss our marks against measured ones, which are rough, oxidised and full of defects. Our 52 barriers with HSE06's edges are a mean of 0.6 eV (28%) off, counting three that we couldn't calculate as wholly wrong, and their changes between electrodes 0.47 eV (94%), with 71% of signs right. In GaN the Fermi level always came out too near the valence band, by up to 1.2 eV. In our own tests, HSE06 in the whole stack differed from its edges alone by a mean of 0.15 eV, and by up to 0.7 (25%). An electrode twice as thick moved two stacks' barriers by up to 0.07 eV (3%), and Quantum ESPRESSO matched VASP's PBEsol barriers to a mean of 0.01 eV (under 1%). Faces of nearly the same energy can have very different barriers, and the search can miss a lower one. Between HfO₂, Hf₀.₅Zr₀.₅O₂ and ZrO₂ on one electrode, beyond the usual shift between those films, 30% of the barriers differed by over 0.25 eV (14% of their mean), and the worst by 2.5 eV, which can reverse the change on switching. So such a difference may come from the face that was found, and not from the film or electrode."], "members": [{"member": "HfO₂", "note": "Its cell has 45 Å², with an electrode strained by up to 6%.", "HSE06's edges on r²SCAN+rVV10's line-up": 2.0}, {"member": "Hf₀.₅Zr₀.₅O₂", "note": "Its cell has 45 Å², with an electrode strained by up to 5%.", "HSE06's edges on r²SCAN+rVV10's line-up": 1.57}, {"member": "ZrO₂", "note": "Its cell has 46 Å², with an electrode strained by up to 5%.", "HSE06's edges on r²SCAN+rVV10's line-up": 1.46}]}, {"quantity": "the electron barrier at the top electrode, with the polarisation pointing towards it, in eV", "methods_and_checks": ["Each is a shorted, periodic stack at 0 K, relaxed in r²SCAN+rVV10 in VASP from one domain, with interfaces that the learned potential PET-MAD proposed. The other methods are single points on that structure. The electrodes are strained onto the film, by amounts and in cells that can differ between members. An alloy is one ordered arrangement. A stack with an electrode of pure Fe, Co or Ni has collinear spin, and any other has no spin, even if it's magnetic. A barrier is the distance from the Fermi level to the film's band edge, extrapolated to its outermost cations along the straight line of the electrostatic potential at its middle's atoms, whose slope is the field. In a polar (001) fluorite that line is fitted with a tail from each face, which falls to 31% a plane, so its field is the one that the middle would have without the faces' distortions. These ideal interfaces miss our marks against measured ones, which are rough, oxidised and full of defects. Our 52 barriers with HSE06's edges are a mean of 0.6 eV (28%) off, counting three that we couldn't calculate as wholly wrong, and their changes between electrodes 0.47 eV (94%), with 71% of signs right. In GaN the Fermi level always came out too near the valence band, by up to 1.2 eV. In our own tests, HSE06 in the whole stack differed from its edges alone by a mean of 0.15 eV, and by up to 0.7 (25%). An electrode twice as thick moved two stacks' barriers by up to 0.07 eV (3%), and Quantum ESPRESSO matched VASP's PBEsol barriers to a mean of 0.01 eV (under 1%). Faces of nearly the same energy can have very different barriers, and the search can miss a lower one. Between HfO₂, Hf₀.₅Zr₀.₅O₂ and ZrO₂ on one electrode, beyond the usual shift between those films, 30% of the barriers differed by over 0.25 eV (14% of their mean), and the worst by 2.5 eV, which can reverse the change on switching. So such a difference may come from the face that was found, and not from the film or electrode."], "members": [{"member": "HfO₂", "note": "Its cell has 45 Å², with an electrode strained by up to 6%.", "r²SCAN+rVV10": 1.58, "PBEsol": 1.34, "LDA": 1.26, "RPBE": 1.47, "TASK": 2.03}, {"member": "Hf₀.₅Zr₀.₅O₂", "note": "Its cell has 45 Å², with an electrode strained by up to 5%.", "r²SCAN+rVV10": 1.15, "PBEsol": 0.97, "LDA": 0.92, "RPBE": 1.03, "TASK": 1.43}, {"member": "ZrO₂", "note": "Its cell has 46 Å², with an electrode strained by up to 5%.", "r²SCAN+rVV10": 1.05, "PBEsol": 0.87, "LDA": 0.84, "RPBE": 0.93, "TASK": 1.31}], "agreement": {"margin": 0.05, "all methods": {"on_each_member's_sign": {"agree": 3, "disagree": 0}, "on_each_pair's_order": {"agree": 3, "disagree": 0}}, "PBEsol against r²SCAN+rVV10": {"on_each_member's_sign": {"agree": 3, "disagree": 0}, "on_each_pair's_order": {"agree": 3, "disagree": 0}, "mean_difference": -0.2, "mean_absolute_difference_as_percent_of_the_mean_size": 15.9, "mean_absolute_difference_in_changes_between_members_as_percent_of_their_mean_size": 11.3}, "LDA against r²SCAN+rVV10": {"on_each_member's_sign": {"agree": 3, "disagree": 0}, "on_each_pair's_order": {"agree": 3, "disagree": 0}, "mean_difference": -0.253, "mean_absolute_difference_as_percent_of_the_mean_size": 20.1, "mean_absolute_difference_in_changes_between_members_as_percent_of_their_mean_size": 20.8}, "RPBE against r²SCAN+rVV10": {"on_each_member's_sign": {"agree": 3, "disagree": 0}, "on_each_pair's_order": {"agree": 3, "disagree": 0}, "mean_difference": -0.117, "mean_absolute_difference_as_percent_of_the_mean_size": 9.3, "mean_absolute_difference_in_changes_between_members_as_percent_of_their_mean_size": 1.9}, "TASK against r²SCAN+rVV10": {"on_each_member's_sign": {"agree": 3, "disagree": 0}, "on_each_pair's_order": {"agree": 3, "disagree": 0}, "mean_difference": 0.33, "mean_absolute_difference_as_percent_of_the_mean_size": 26.2, "mean_absolute_difference_in_changes_between_members_as_percent_of_their_mean_size": 35.8}}}, {"quantity": "the electron barrier at the top electrode, with the polarisation pointing away from it, with HSE06's band edges, in eV", "methods_and_checks": ["Each is a shorted, periodic stack at 0 K, relaxed in r²SCAN+rVV10 in VASP from one domain, with interfaces that the learned potential PET-MAD proposed. The other methods are single points on that structure. The electrodes are strained onto the film, by amounts and in cells that can differ between members. An alloy is one ordered arrangement. A stack with an electrode of pure Fe, Co or Ni has collinear spin, and any other has no spin, even if it's magnetic. A barrier is the distance from the Fermi level to the film's band edge, extrapolated to its outermost cations along the straight line of the electrostatic potential at its middle's atoms, whose slope is the field. In a polar (001) fluorite that line is fitted with a tail from each face, which falls to 31% a plane, so its field is the one that the middle would have without the faces' distortions. The values with HSE06's edges are r²SCAN+rVV10's, moved by HSE06's shift of the edge in the film's bulk, so for one bulk their changes are r²SCAN+rVV10's own. These ideal interfaces miss our marks against measured ones, which are rough, oxidised and full of defects. Our 52 barriers with HSE06's edges are a mean of 0.6 eV (28%) off, counting three that we couldn't calculate as wholly wrong, and their changes between electrodes 0.47 eV (94%), with 71% of signs right. In GaN the Fermi level always came out too near the valence band, by up to 1.2 eV. In our own tests, HSE06 in the whole stack differed from its edges alone by a mean of 0.15 eV, and by up to 0.7 (25%). An electrode twice as thick moved two stacks' barriers by up to 0.07 eV (3%), and Quantum ESPRESSO matched VASP's PBEsol barriers to a mean of 0.01 eV (under 1%). Faces of nearly the same energy can have very different barriers, and the search can miss a lower one. Between HfO₂, Hf₀.₅Zr₀.₅O₂ and ZrO₂ on one electrode, beyond the usual shift between those films, 30% of the barriers differed by over 0.25 eV (14% of their mean), and the worst by 2.5 eV, which can reverse the change on switching. So such a difference may come from the face that was found, and not from the film or electrode."], "members": [{"member": "HfO₂", "note": "Its cell has 45 Å², with an electrode strained by up to 6%.", "HSE06's edges on r²SCAN+rVV10's line-up": 2.1}, {"member": "Hf₀.₅Zr₀.₅O₂", "note": "Its cell has 45 Å², with an electrode strained by up to 5%.", "HSE06's edges on r²SCAN+rVV10's line-up": 1.84}, {"member": "ZrO₂", "note": "Its cell has 46 Å², with an electrode strained by up to 5%.", "HSE06's edges on r²SCAN+rVV10's line-up": 1.67}]}, {"quantity": "the electron barrier at the top electrode, with the polarisation pointing away from it, in eV", "methods_and_checks": ["Each is a shorted, periodic stack at 0 K, relaxed in r²SCAN+rVV10 in VASP from one domain, with interfaces that the learned potential PET-MAD proposed. The other methods are single points on that structure. The electrodes are strained onto the film, by amounts and in cells that can differ between members. An alloy is one ordered arrangement. A stack with an electrode of pure Fe, Co or Ni has collinear spin, and any other has no spin, even if it's magnetic. A barrier is the distance from the Fermi level to the film's band edge, extrapolated to its outermost cations along the straight line of the electrostatic potential at its middle's atoms, whose slope is the field. In a polar (001) fluorite that line is fitted with a tail from each face, which falls to 31% a plane, so its field is the one that the middle would have without the faces' distortions. These ideal interfaces miss our marks against measured ones, which are rough, oxidised and full of defects. Our 52 barriers with HSE06's edges are a mean of 0.6 eV (28%) off, counting three that we couldn't calculate as wholly wrong, and their changes between electrodes 0.47 eV (94%), with 71% of signs right. In GaN the Fermi level always came out too near the valence band, by up to 1.2 eV. In our own tests, HSE06 in the whole stack differed from its edges alone by a mean of 0.15 eV, and by up to 0.7 (25%). An electrode twice as thick moved two stacks' barriers by up to 0.07 eV (3%), and Quantum ESPRESSO matched VASP's PBEsol barriers to a mean of 0.01 eV (under 1%). Faces of nearly the same energy can have very different barriers, and the search can miss a lower one. Between HfO₂, Hf₀.₅Zr₀.₅O₂ and ZrO₂ on one electrode, beyond the usual shift between those films, 30% of the barriers differed by over 0.25 eV (14% of their mean), and the worst by 2.5 eV, which can reverse the change on switching. So such a difference may come from the face that was found, and not from the film or electrode."], "members": [{"member": "HfO₂", "note": "Its cell has 45 Å², with an electrode strained by up to 6%.", "r²SCAN+rVV10": 1.67, "PBEsol": 1.44, "LDA": 1.36, "RPBE": 1.56, "TASK": 2.15}, {"member": "Hf₀.₅Zr₀.₅O₂", "note": "Its cell has 45 Å², with an electrode strained by up to 5%.", "r²SCAN+rVV10": 1.42, "PBEsol": 1.2, "LDA": 1.16, "RPBE": 1.28, "TASK": 1.74}, {"member": "ZrO₂", "note": "Its cell has 46 Å², with an electrode strained by up to 5%.", "r²SCAN+rVV10": 1.26, "PBEsol": 1.06, "LDA": 1.02, "RPBE": 1.12, "TASK": 1.56}], "agreement": {"margin": 0.05, "all methods": {"on_each_member's_sign": {"agree": 3, "disagree": 0}, "on_each_pair's_order": {"agree": 3, "disagree": 0}}, "PBEsol against r²SCAN+rVV10": {"on_each_member's_sign": {"agree": 3, "disagree": 0}, "on_each_pair's_order": {"agree": 3, "disagree": 0}, "mean_difference": -0.217, "mean_absolute_difference_as_percent_of_the_mean_size": 14.9, "mean_absolute_difference_in_changes_between_members_as_percent_of_their_mean_size": 7.3}, "LDA against r²SCAN+rVV10": {"on_each_member's_sign": {"agree": 3, "disagree": 0}, "on_each_pair's_order": {"agree": 3, "disagree": 0}, "mean_difference": -0.27, "mean_absolute_difference_as_percent_of_the_mean_size": 18.6, "mean_absolute_difference_in_changes_between_members_as_percent_of_their_mean_size": 17.1}, "RPBE against r²SCAN+rVV10": {"on_each_member's_sign": {"agree": 3, "disagree": 0}, "on_each_pair's_order": {"agree": 3, "disagree": 0}, "mean_difference": -0.13, "mean_absolute_difference_as_percent_of_the_mean_size": 9.0, "mean_absolute_difference_in_changes_between_members_as_percent_of_their_mean_size": 7.3}, "TASK against r²SCAN+rVV10": {"on_each_member's_sign": {"agree": 3, "disagree": 0}, "on_each_pair's_order": {"agree": 3, "disagree": 0}, "mean_difference": 0.367, "mean_absolute_difference_as_percent_of_the_mean_size": 25.3, "mean_absolute_difference_in_changes_between_members_as_percent_of_their_mean_size": 43.9}}}, {"quantity": "the upward polarisation in the film's middle, as a share of the bulk's at the same strain, after relaxing from the upward state", "methods_and_checks": ["Each is a shorted, periodic stack at 0 K, relaxed in r²SCAN+rVV10 in VASP from one domain, with interfaces that the learned potential PET-MAD proposed. The other methods are single points on that structure. The electrodes are strained onto the film, by amounts and in cells that can differ between members. An alloy is one ordered arrangement. A stack with an electrode of pure Fe, Co or Ni has collinear spin, and any other has no spin, even if it's magnetic. The barriers' changes on switching also miss our mark. Eight are a mean of 0.7 eV (130%) from measured ones, which is worse than guessing no change. SrRuO₃'s screening length on BaTiO₃ is 2.1 and 3.4 times two measured ones. An electrode twice as thick moved two stacks' changes by 0.05 eV (14 and 10%). Faces of nearly the same energy can have very different barriers, and the search can miss a lower one. Between HfO₂, Hf₀.₅Zr₀.₅O₂ and ZrO₂ on one electrode, beyond the usual shift between those films, 30% of the barriers differed by over 0.25 eV (14% of their mean), and the worst by 2.5 eV, which can reverse the change on switching. So such a difference may come from the face that was found, and not from the film or electrode."], "members": [{"member": "HfO₂", "note": "Its cell has 45 Å², with an electrode strained by up to 6%.", "r²SCAN+rVV10": 0.98}, {"member": "Hf₀.₅Zr₀.₅O₂", "note": "Its cell has 45 Å², with an electrode strained by up to 5%.", "r²SCAN+rVV10": 0.89}, {"member": "ZrO₂", "note": "Its cell has 46 Å², with an electrode strained by up to 5%.", "r²SCAN+rVV10": 0.9}]}, {"quantity": "the top electrode's electron barrier with the polarisation pointing away from it, less that with it pointing towards it, in eV", "methods_and_checks": ["Each is a shorted, periodic stack at 0 K, relaxed in r²SCAN+rVV10 in VASP from one domain, with interfaces that the learned potential PET-MAD proposed. The other methods are single points on that structure. The electrodes are strained onto the film, by amounts and in cells that can differ between members. An alloy is one ordered arrangement. A stack with an electrode of pure Fe, Co or Ni has collinear spin, and any other has no spin, even if it's magnetic. A barrier is the distance from the Fermi level to the film's band edge, extrapolated to its outermost cations along the straight line of the electrostatic potential at its middle's atoms, whose slope is the field. In a polar (001) fluorite that line is fitted with a tail from each face, which falls to 31% a plane, so its field is the one that the middle would have without the faces' distortions. A cubic electrode on a perovskite starts from one registry in both polarities, and otherwise each polarity has its own lowest interfaces. A change in their bonding can outweigh the imperfect screening, and reverse the sign. The barriers' changes on switching also miss our mark. Eight are a mean of 0.7 eV (130%) from measured ones, which is worse than guessing no change. SrRuO₃'s screening length on BaTiO₃ is 2.1 and 3.4 times two measured ones. An electrode twice as thick moved two stacks' changes by 0.05 eV (14 and 10%). Faces of nearly the same energy can have very different barriers, and the search can miss a lower one. Between HfO₂, Hf₀.₅Zr₀.₅O₂ and ZrO₂ on one electrode, beyond the usual shift between those films, 30% of the barriers differed by over 0.25 eV (14% of their mean), and the worst by 2.5 eV, which can reverse the change on switching. So such a difference may come from the face that was found, and not from the film or electrode."], "members": [{"member": "HfO₂", "note": "Its cell has 45 Å², with an electrode strained by up to 6%.", "r²SCAN+rVV10": 0.09, "PBEsol": 0.1, "LDA": 0.1, "RPBE": 0.1, "TASK": 0.12}, {"member": "Hf₀.₅Zr₀.₅O₂", "note": "Its cell has 45 Å², with an electrode strained by up to 5%.", "r²SCAN+rVV10": 0.26, "PBEsol": 0.24, "LDA": 0.24, "RPBE": 0.25, "TASK": 0.3}, {"member": "ZrO₂", "note": "Its cell has 46 Å², with an electrode strained by up to 5%.", "r²SCAN+rVV10": 0.21, "PBEsol": 0.19, "LDA": 0.18, "RPBE": 0.19, "TASK": 0.25}], "agreement": {"margin": 0.05, "all methods": {"on_each_member's_sign": {"agree": 3, "disagree": 0}, "on_each_pair's_order": {"agree": 2, "disagree": 0, "too_close_to_tell": 1}}, "PBEsol against r²SCAN+rVV10": {"on_each_member's_sign": {"agree": 3, "disagree": 0}, "on_each_pair's_order": {"agree": 2, "disagree": 0, "too_close_to_tell": 1}, "mean_difference": -0.01, "mean_absolute_difference_as_percent_of_the_mean_size": 8.9, "mean_absolute_difference_in_changes_between_members_as_percent_of_their_mean_size": 17.6}, "LDA against r²SCAN+rVV10": {"on_each_member's_sign": {"agree": 3, "disagree": 0}, "on_each_pair's_order": {"agree": 2, "disagree": 0, "too_close_to_tell": 1}, "mean_difference": -0.0133, "mean_absolute_difference_as_percent_of_the_mean_size": 10.7, "mean_absolute_difference_in_changes_between_members_as_percent_of_their_mean_size": 23.5}, "RPBE against r²SCAN+rVV10": {"on_each_member's_sign": {"agree": 3, "disagree": 0}, "on_each_pair's_order": {"agree": 2, "disagree": 0, "too_close_to_tell": 1}, "mean_difference": -0.00667, "mean_absolute_difference_as_percent_of_the_mean_size": 7.1, "mean_absolute_difference_in_changes_between_members_as_percent_of_their_mean_size": 17.6}, "TASK against r²SCAN+rVV10": {"on_each_member's_sign": {"agree": 3, "disagree": 0}, "on_each_pair's_order": {"agree": 2, "disagree": 0, "too_close_to_tell": 1}, "mean_difference": 0.0367, "mean_absolute_difference_as_percent_of_the_mean_size": 19.6, "mean_absolute_difference_in_changes_between_members_as_percent_of_their_mean_size": 5.9}}}, {"quantity": "the top electrode's effective screening length, in Å", "methods_and_checks": ["Each is a shorted, periodic stack at 0 K, relaxed in r²SCAN+rVV10 in VASP from one domain, with interfaces that the learned potential PET-MAD proposed. The other methods are single points on that structure. The electrodes are strained onto the film, by amounts and in cells that can differ between members. An alloy is one ordered arrangement. A stack with an electrode of pure Fe, Co or Ni has collinear spin, and any other has no spin, even if it's magnetic. A barrier is the distance from the Fermi level to the film's band edge, extrapolated to its outermost cations along the straight line of the electrostatic potential at its middle's atoms, whose slope is the field. In a polar (001) fluorite that line is fitted with a tail from each face, which falls to 31% a plane, so its field is the one that the middle would have without the faces' distortions. The effective screening length is ε₀ times the barrier's change on switching, over the displacement field's. A cubic electrode on a perovskite starts from one registry in both polarities, and otherwise each polarity has its own lowest interfaces. A change in their bonding can outweigh the imperfect screening, and reverse the sign. The barriers' changes on switching also miss our mark. Eight are a mean of 0.7 eV (130%) from measured ones, which is worse than guessing no change. SrRuO₃'s screening length on BaTiO₃ is 2.1 and 3.4 times two measured ones. An electrode twice as thick moved two stacks' changes by 0.05 eV (14 and 10%). Faces of nearly the same energy can have very different barriers, and the search can miss a lower one. Between HfO₂, Hf₀.₅Zr₀.₅O₂ and ZrO₂ on one electrode, beyond the usual shift between those films, 30% of the barriers differed by over 0.25 eV (14% of their mean), and the worst by 2.5 eV, which can reverse the change on switching. So such a difference may come from the face that was found, and not from the film or electrode."], "members": [{"member": "HfO₂", "note": "Its cell has 45 Å², with an electrode strained by up to 6%.", "r²SCAN+rVV10": 0.013}, {"member": "Hf₀.₅Zr₀.₅O₂", "note": "Its cell has 45 Å², with an electrode strained by up to 5%.", "r²SCAN+rVV10": 0.042}, {"member": "ZrO₂", "note": "Its cell has 46 Å², with an electrode strained by up to 5%.", "r²SCAN+rVV10": 0.033}]}, {"quantity": "the field along the polarisation, in MV/cm", "methods_and_checks": ["Each is a shorted, periodic stack at 0 K, relaxed in r²SCAN+rVV10 in VASP from one domain, with interfaces that the learned potential PET-MAD proposed. The other methods are single points on that structure. The electrodes are strained onto the film, by amounts and in cells that can differ between members. An alloy is one ordered arrangement. A stack with an electrode of pure Fe, Co or Ni has collinear spin, and any other has no spin, even if it's magnetic. A barrier is the distance from the Fermi level to the film's band edge, extrapolated to its outermost cations along the straight line of the electrostatic potential at its middle's atoms, whose slope is the field. In a polar (001) fluorite that line is fitted with a tail from each face, which falls to 31% a plane, so its field is the one that the middle would have without the faces' distortions. A cubic electrode on a perovskite starts from one registry in both polarities, and otherwise each polarity has its own lowest interfaces. A change in their bonding can outweigh the imperfect screening, and reverse the sign. The barriers' changes on switching also miss our mark. Eight are a mean of 0.7 eV (130%) from measured ones, which is worse than guessing no change. SrRuO₃'s screening length on BaTiO₃ is 2.1 and 3.4 times two measured ones. An electrode twice as thick moved two stacks' changes by 0.05 eV (14 and 10%). Faces of nearly the same energy can have very different barriers, and the search can miss a lower one. Between HfO₂, Hf₀.₅Zr₀.₅O₂ and ZrO₂ on one electrode, beyond the usual shift between those films, 30% of the barriers differed by over 0.25 eV (14% of their mean), and the worst by 2.5 eV, which can reverse the change on switching. So such a difference may come from the face that was found, and not from the film or electrode."], "members": [{"member": "HfO₂", "note": "Its cell has 45 Å², with an electrode strained by up to 6%.", "r²SCAN+rVV10": -0.64, "PBEsol": -0.66, "LDA": -0.66, "RPBE": -0.67, "TASK": -0.8}, {"member": "Hf₀.₅Zr₀.₅O₂", "note": "Its cell has 45 Å², with an electrode strained by up to 5%.", "r²SCAN+rVV10": -1.78, "PBEsol": -1.6, "LDA": -1.59, "RPBE": -1.68, "TASK": -2.04}, {"member": "ZrO₂", "note": "Its cell has 46 Å², with an electrode strained by up to 5%.", "r²SCAN+rVV10": -1.41, "PBEsol": -1.26, "LDA": -1.22, "RPBE": -1.29, "TASK": -1.66}], "agreement": {"margin": 0.3, "all methods": {"on_each_member's_sign": {"agree": 3, "disagree": 0}, "on_each_pair's_order": {"agree": 3, "disagree": 0}}, "PBEsol against r²SCAN+rVV10": {"on_each_member's_sign": {"agree": 3, "disagree": 0}, "on_each_pair's_order": {"agree": 3, "disagree": 0}, "mean_difference": 0.103, "mean_absolute_difference_as_percent_of_the_mean_size": 9.1, "mean_absolute_difference_in_changes_between_members_as_percent_of_their_mean_size": 17.5}, "LDA against r²SCAN+rVV10": {"on_each_member's_sign": {"agree": 3, "disagree": 0}, "on_each_pair's_order": {"agree": 3, "disagree": 0}, "mean_difference": 0.12, "mean_absolute_difference_as_percent_of_the_mean_size": 10.4, "mean_absolute_difference_in_changes_between_members_as_percent_of_their_mean_size": 18.4}, "RPBE against r²SCAN+rVV10": {"on_each_member's_sign": {"agree": 3, "disagree": 0}, "on_each_pair's_order": {"agree": 3, "disagree": 0}, "mean_difference": 0.0633, "mean_absolute_difference_as_percent_of_the_mean_size": 6.5, "mean_absolute_difference_in_changes_between_members_as_percent_of_their_mean_size": 13.2}, "TASK against r²SCAN+rVV10": {"on_each_member's_sign": {"agree": 3, "disagree": 0}, "on_each_pair's_order": {"agree": 3, "disagree": 0}, "mean_difference": -0.223, "mean_absolute_difference_as_percent_of_the_mean_size": 17.5, "mean_absolute_difference_in_changes_between_members_as_percent_of_their_mean_size": 8.8}}}]}